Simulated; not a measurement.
{"formula": "IrGe", "space_group": "Pnma", "property": "phonon spectrum", "method": {"name": "harmonic phonons by finite displacements in r²SCAN", "program": "The DFT code for the forces and phonopy 4.13 for the interpolation, with our own scripts for the force constants and sums", "known_error": "In our tests on crystals that r²SCAN makes metals without moments, the entropy at 298 K was typically 2% from the measured one and at worst 13% too low (13 crystals), the highest optical frequency at Γ, without any longitudinal shift, typically 4% and at worst 14% (14), and the zone's boundary wasn't tested."}, "notes": ["The force constants are from frozen waves at 8 distinct wavevectors, on a superlattice that is at least 7 Å across.", "The electrons are smeared by 0.15 eV, which weakens any anomaly that comes from the Fermi surface.", "On a superlattice under 10 Å across the displacements may be off by 5% or more, since it has few of the long waves on which they rest.", "The sums over the modes are given whether or not the crystal survives to each temperature, and leave out anharmonicity, thermal expansion and the electrons' part.", "The k-points can move a metal's low modes far: in our tests a denser mesh raised one by half in one metal, and made a large imaginary one real in another.", "An instability that the Fermi surface causes between the calculated wavevectors could be missed, as could a weak one to a uniform strain.", "The Debye temperature is that of a Debye spectrum with the same mean frequency, and can lie far from the usual one, which rests on the sound waves.", "The dispersion's lines are in the reciprocal axes of the conventional cell, and run from Γ up to the wave that doubles the primitive cell. A point with * is interpolated, which is least sure for the lowest branches, and can make a real mode imaginary. On a superlattice under 10 Å across, a low mode with * can be off by half or more, as one was in our test of HfVGe.", "Wavevectors q are in the reciprocal axes of the conventional cell.", "The values leave out spin–orbit coupling."], "caution": "The crystal's structure or ground state is in some doubt; see the notes after the results.", "structure": {"cell": {"a": 5.573, "b": 3.562, "c": 6.294}, "sites": [["Ir", "4c", 0.0014, 0.25, 0.2093], ["Ge", "4c", 0.193, 0.25, 0.5772]], "relaxed_in": "r²SCAN", "starting_structure": "a measured one from the Crystallography Open Database"}, "values": {"has_imaginary_modes": false, "highest_frequency_cm-1": 263, "optical_frequencies_at_gamma_cm-1": [69, 81, 82, 90, 101, 102, 133, 144, 149, 167, 187, 195, 199, 201, 208, 216, 218, 226, 244, 252, 263], "frequencies_at_zone_boundary_cm-1": {"q = (0, 1/2, 1/2)": [35, 35, 40, 40, 80, 80, 96, 96, 112, 112, 151, 151, 172, 172, 174, 174, 226, 226, 232, 232, 247, 247, 257, 257], "q = (1/2, 1/2, 0)": [48, 48, 48, 48, 106, 106, 106, 106, 139, 139, 139, 139, 170, 170, 170, 170, 233, 233, 233, 233, 242, 242, 242, 242], "q = (1/2, 1/2, 1/2)": [49, 49, 49, 49, 99, 99, 99, 99, 133, 133, 133, 133, 172, 172, 172, 172, 230, 230, 230, 230, 244, 244, 244, 244], "q = (0, 0, 1/2)": [55, 55, 58, 58, 95, 95, 99, 99, 123, 123, 149, 149, 177, 177, 201, 201, 201, 201, 209, 209, 241, 241, 254, 254], "q = (0, 1/2, 0)": [57, 57, 67, 67, 87, 87, 98, 98, 109, 109, 143, 143, 170, 170, 183, 183, 233, 233, 236, 236, 245, 245, 250, 250], "q = (1/2, 0, 0)": [65, 65, 68, 68, 90, 90, 118, 118, 130, 130, 144, 144, 170, 170, 180, 180, 195, 195, 212, 212, 232, 232, 254, 254], "q = (1/2, 0, 1/2)": [77, 77, 79, 79, 87, 87, 99, 99, 140, 140, 148, 148, 174, 174, 196, 196, 199, 199, 206, 206, 238, 238, 252, 252]}, "dispersion_cm-1": {"(ζ, 0, 0)": {"ζ = 0": [0, 0, 0, 69, 81, 82, 90, 101, 102, 133, 144, 149, 167, 187, 195, 199, 201, 208, 216, 218, 226, 244, 252, 263], "ζ = 1/8*": [18, 21, 38, 71, 81, 87, 89, 101, 104, 132, 138, 157, 167, 186, 191, 198, 199, 209, 214, 215, 226, 244, 251, 262], "ζ = 1/4*": [35, 40, 73, 76, 79, 83, 99, 106, 110, 130, 133, 165, 167, 183, 183, 197, 197, 204, 210, 215, 227, 242, 250, 260], "ζ = 3/8*": [52, 57, 74, 75, 82, 95, 106, 116, 125, 125, 132, 164, 167, 173, 180, 189, 195, 196, 211, 214, 229, 237, 252, 256], "ζ = 1/2": [65, 65, 68, 68, 90, 90, 118, 118, 130, 130, 144, 144, 170, 170, 180, 180, 195, 195, 212, 212, 232, 232, 254, 254]}, "(0, ζ, 0)": {"ζ = 0": [0, 0, 0, 69, 81, 82, 90, 101, 102, 133, 144, 149, 167, 187, 195, 199, 201, 208, 216, 218, 226, 244, 252, 263], "ζ = 1/8*": [29, 29, 40, 73, 79, 82, 93, 97, 104, 133, 142, 147, 168, 178, 184, 206, 208, 216, 217, 220, 228, 244, 251, 261], "ζ = 1/4*": [52, 53, 63, 72, 81, 85, 88, 98, 108, 127, 136, 153, 169, 170, 170, 207, 218, 220, 227, 230, 235, 244, 249, 255], "ζ = 3/8*": [60, 62, 66, 67, 84, 87, 88, 103, 111, 112, 138, 151, 169, 170, 171, 196, 228, 229, 232, 239, 244, 244, 247, 250], "ζ = 1/2": [57, 57, 67, 67, 87, 87, 98, 98, 109, 109, 143, 143, 170, 170, 183, 183, 233, 233, 236, 236, 245, 245, 250, 250]}, "(0, 0, ζ)": {"ζ = 0": [0, 0, 0, 69, 81, 82, 90, 101, 102, 133, 144, 149, 167, 187, 195, 199, 201, 208, 216, 218, 226, 244, 252, 263], "ζ = 1/8*": [16, 16, 28, 68, 81, 82, 93, 101, 105, 134, 145, 148, 168, 186, 194, 199, 201, 208, 215, 216, 227, 245, 251, 263], "ζ = 1/4*": [31, 32, 53, 66, 78, 86, 99, 100, 113, 133, 147, 147, 170, 184, 195, 200, 201, 208, 212, 213, 231, 247, 248, 261], "ζ = 3/8*": [44, 46, 62, 64, 84, 91, 98, 104, 120, 128, 148, 149, 173, 180, 197, 200, 201, 207, 208, 211, 236, 245, 250, 258], "ζ = 1/2": [55, 55, 58, 58, 95, 95, 99, 99, 123, 123, 149, 149, 177, 177, 201, 201, 201, 201, 209, 209, 241, 241, 254, 254]}}, "density_of_states": {"bin_width_cm-1": 20, "percent_of_modes": [0, 1, 7, 9, 12, 9, 6, 7, 11, 5, 8, 12, 13, 0]}, "mean_frequency_cm-1": 155, "mean_frequency_by_element_cm-1": {"Ir": 116, "Ge": 194}, "debye_temperature_of_the_mean_frequency_K": 298, "widest_gap_cm-1": 0, "zero_point_energy_meV_per_atom": 28.9, "vibrational_free_energy_meV_per_atom": {"50 K": 28, "100 K": 24, "200 K": 3, "298 K": -29, "600 K": -170, "1000 K": -417}, "vibrational_entropy_J_per_K_mol_atoms": {"50 K": 4.3, "100 K": 12.9, "200 K": 26.6, "298 K": 35.7, "600 K": 52.7, "1000 K": 65.3}, "isochoric_heat_capacity_J_per_K_mol_atoms": {"50 K": 8.1, "100 K": 16.6, "200 K": 22.2, "298 K": 23.6, "600 K": 24.6, "1000 K": 24.8}, "isochoric_specific_heat_at_298_K_J_per_g_K": 0.178, "mean_on_site_force_constant_N_per_m": {"Ir": 186, "Ge": 174}, "rms_displacement_along_one_axis_at_298_K_Å": {"Ir": 0.074, "Ge": 0.073}, "rms_displacement_along_one_axis_at_0_K_Å": {"Ir": 0.031, "Ge": 0.038}, "rms_displacement_by_axis_at_298_K_Å": {"Ir": {"a": 0.059, "b": 0.091, "c": 0.069}, "Ge": {"a": 0.077, "b": 0.068, "c": 0.073}}}, "measured": ["Measured: Debye temperature 158 K (orthorhombic MnP-type, ceramic, calorimetric, low-temperature specific heat fit below 6 K).", "Measured: Debye temperature 160 K (polycrystal, calorimetric, T^3 term of normal-state low-temperature heat capacity)."], "ground_state": {"method": "r²SCAN", "program": "dft", "energy_above_hull_meV_per_atom": 0, "magnetic_order": "none"}, "notes_on_the_results": {"notes": ["The zone's boundary is listed only where a wave doubles the cell. The softest mode there has 78% of its kinetic energy on Ir and 22% on Ge. Ir moves furthest.", "The spectrum has no gap wider than 6 cm⁻¹.", "The remaining notes are on the crystal's structure and ground state.", "Learned potentials relaxed some other structures of this formula and put them higher, and DFT didn't calculate them, so one may still be lower."]}, "run_times": {"this_property": ["r²SCAN single point (8 atoms, 720 k-points): 21 s on 4 vCPUs (AMD EPYC).", "r²SCAN single point, 32 runs: from 18 s (8 atoms, 720 k-points) to 1.7 min (16 atoms, 360 k-points) on 16 vCPUs, summing to 22 min.", "phonopy, phonon spectrum and thermal properties from given force constants (8 atoms): 2 s on 4 vCPUs (AMD EPYC).", "phonopy, phonon density of states from given force constants (8 atoms): 2 s on 4 vCPUs (AMD EPYC).", "phonopy, phonon dispersion from given force constants (8 atoms): 2 s on 4 vCPUs (AMD EPYC).", "Together these used 6.0 vCPU-hours."]}}